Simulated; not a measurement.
{"formula": "K3Cu2Cl9", "space_group": "P-3m1", "property": "band gap", "method": {"name": "HSE06, without phonons or spin–orbit coupling", "program": "dft", "known_error": "In our tests on 44 magnetic insulators of 3d metals, HSE06 missed the measured gap, mostly an edge of absorption, by 0.7 eV on average, and was usually too wide."}, "notes": ["HSE06 can hold up moments and open a false gap in a compound of more than divalent copper that is really a metal.", "The remaining notes are on the crystal's structure and ground state.", "r²SCAN can choose the wrong magnetic order, or give one to a crystal that really has none."], "structure": {"cell": {"a": 6.796, "c": 8.394}, "sites": [["K", "1a", 0, 0, 0], ["K", "2d", "1/3", "2/3", 0.3467], ["Cu", "2d", "1/3", "2/3", 0.8288], ["Cl", "3e", 0.5, 0, 0], ["Cl", "6i", 0.1725, 0.8275, 0.6785]], "relaxed_in": "r²SCAN", "starting_structure": "a calculated one from the Alexandria database"}, "values": {"band_gap_eV": 1.16, "gap_type": "indirect", "valence_top_at": "A", "conduction_bottom_at": "L", "least_direct_gap_eV": 1.3, "least_direct_gap_at": "L", "sizes_of_the_largest_moments_within_atomic_spheres_μB": {"Cu": 0.77, "Cl": 0.21}}, "ground_state": {"method": "r²SCAN", "program": "dft", "energy_above_hull_meV_per_atom": 39, "band_gap_eV": 0.26, "magnetic_order": "antiferromagnetic"}, "run_times": {"this_property": ["HSE06 single point with band energies, 2 runs (14 atoms, 18 k-points, spin-polarised): 23 s (bands at 2 k-points) and 69 s (bands at 5 k-points) on 16 vCPUs."]}}